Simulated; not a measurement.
{"formula": "Ca2Ge", "space_group": "Pnma", "property": "quasiparticle band gap", "method": {"name": "G₀W₀ from r²SCAN, without phonons or spin–orbit coupling, but for the values that name the coupling", "program": "dft", "known_error": "In our tests on 44 semiconductors without heavy atoms, none an oxide, G₀W₀ from r²SCAN missed the measured band gap by 0.15 eV on average, and was more often too wide."}, "notes": ["For the gap with spin–orbit coupling, each band edge is moved as the coupling moves it in r²SCAN.", "The DFT code gives the quasiparticle levels, and our own scripts extrapolate them in plane waves and k-points and interpolate them onto a denser mesh of k-points."], "structure": {"cell": {"a": 7.654, "b": 4.832, "c": 9.015}, "sites": [["Ca", "4c", 0.0188, 0.25, 0.1768], ["Ca", "4c", 0.1531, 0.25, 0.5757], ["Ge", "4c", 0.2536, 0.25, 0.8966]], "relaxed_in": "r²SCAN", "starting_structure": "a calculated one from the Materials Project"}, "values": {"band_gap_eV": 0.95, "gap_type": "direct", "valence_top_at": "Γ", "conduction_bottom_at": "Γ", "least_direct_gap_eV": 0.95, "numerical_error_eV": 0.06, "quasiparticle_weight_at_valence_top": 0.73, "quasiparticle_weight_at_conduction_bottom": 0.74, "gap_between_the_same_states_in_r²SCAN_eV": 0.6, "gap_between_the_same_states_with_bare_exchange_eV": 4.9, "band_gap_with_spin_orbit_eV": 0.95, "least_direct_gap_with_spin_orbit_eV": 0.95}, "ground_state": {"method": "r²SCAN", "program": "dft", "energy_above_hull_meV_per_atom": 0, "band_gap_eV": 0.6, "magnetic_order": "none"}, "notes_on_the_results": {"notes": ["On 54 k-points, with the screening and the empty bands cut off at 100 eV, G₀W₀'s gap is an unconverged 0.89 eV. Extrapolating the mesh, from 24 and 54 points, changes that by +0.02 eV. Extrapolating the basis, by runs with harder PAW files and cutoffs of up to 260 eV on a coarser mesh, and by a remainder that is fitted to higher cutoffs in small cells, changes it by +0.05 eV. The numerical error is about ±0.06 eV, mostly from the basis.", "Spin–orbit coupling changes r²SCAN's gap by under 0.02 eV."]}, "run_times": {"this_property": ["G₀W₀@r²SCAN quasiparticle energies with their ground state, 2 runs (12 atoms): 28 s (24 k-points, 825 bands, 100 eV screening cutoff) and 88 s (2 k-points, 3,242 bands, 260 eV screening cutoff) on 16 vCPUs (AMD EPYC).", "G₀W₀@r²SCAN quasiparticle energies with their ground state (12 atoms, 54 k-points, 825 bands, 100 eV screening cutoff): 42 s on 60 vCPUs (AMD EPYC).", "G₀W₀@r²SCAN quasiparticle energies with their ground state, 3 runs (12 atoms, 2 k-points): from 15 s (825 bands, 100 eV screening cutoff) to 83 s (1,673 bands, 165 eV screening cutoff) on 4 vCPUs (Intel Xeon), summing to 2.4 min.", "r²SCAN single point with band energies (12 atoms, 72 k-points, bands at 18 k-points): 12 s on 4 vCPUs (Intel Xeon).", "r²SCAN+SOC single point with band energies (12 atoms, 54 k-points, with a search for the band edges over many further k-points): 36 s on 16 vCPUs (AMD EPYC).", "Together these used 93 vCPU-minutes."]}}